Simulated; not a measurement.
{"formula": "CaHfO3", "space_group": "R-3c", "property": "Seebeck coefficient against doping and temperature", "of": {"carriers": "electrons"}, "method": {"name": "Boltzmann equation at a constant relaxation time, on HSE06's bands with spin–orbit coupling, as our own script fitted them to its levels and r²SCAN's", "program": "The DFT code and BoltzTraP2 26.3.1", "known_error": "In our only tests with gaps over 1 eV in r²SCAN, on three oxides and TiCoSb, whose gaps reach 2.2 eV, it fell short of all 14 measured coefficients, typically by a third."}, "notes": ["BoltzTraP2 interpolated the bands from 88 k-points that symmetry leaves distinct, and misses further points near the edges by about 5 meV.", "Each mass is that of one parabolic band with as many electrons and the same conductivity or Seebeck coefficient.", "The values without an axis are for grains of all orientations side by side.", "While one sign of carrier conducts, the coefficient depends on how the relaxation time changes with energy, and not on its length. The second set of values has scattering in proportion to the density of states, which in doped crystals missed measurements by more, nearly always falling short, and sometimes had the wrong sign.", "Doping only moves the Fermi level in the static crystal's bands, which is crude at 10²¹ per cm³. Phonon drag and polarons are left out, and whether the crystal can be so doped or so heated isn't calculated.", "The remaining notes are on the crystal's structure and ground state.", "The gap in r²SCAN is typically 20 to 30% too narrow, by our tests."], "caution": "The crystal's structure or ground state is in some doubt; see the notes after the results.", "structure": {"cell": {"a": 5.673, "c": 13.911}, "sites": [["Ca", "6a", 0, 0, 0.25], ["Hf", "6b", 0, 0, 0], ["O", "18e", 0.4065, 0, 0.25]], "relaxed_in": "r²SCAN", "starting_structure": "a calculated one from the Open Quantum Materials Database"}, "values": {"net_doping_per_cm3": [1e+18, 1e+19, 1e+20, 1e+21], "seebeck_coefficient_microvolt_per_K": {"300 K": [-428, -236, -83, -42], "600 K": [-528, -332, -159, -84], "900 K": [-605, -409, -229, -122]}, "seebeck_coefficient_with_scattering_by_density_of_states_microvolt_per_K": {"300 K": [-374, -186, -45, -8], "600 K": [-462, -267, -92, -15], "900 K": [-517, -320, -136, -28]}, "seebeck_coefficient_by_axis_microvolt_per_K": {"a": {"300 K": [-427, -235, -82, -41], "600 K": [-526, -330, -156, -82], "900 K": [-602, -405, -225, -120]}, "c": {"300 K": [-430, -238, -86, -45], "600 K": [-533, -337, -165, -88], "900 K": [-613, -417, -237, -126]}}, "conductivity_over_relaxation_time_1e18_per_ohm_m_s": {"300 K": [0.044, 0.44, 4.0, 30], "600 K": [0.04, 0.4, 3.7, 30], "900 K": [0.037, 0.36, 3.5, 29]}, "conductivity_over_relaxation_time_by_axis_1e18_per_ohm_m_s": {"a": {"300 K": [0.046, 0.46, 4.1, 29], "600 K": [0.042, 0.41, 3.8, 29], "900 K": [0.037, 0.37, 3.5, 28]}, "c": {"300 K": [0.04, 0.4, 3.7, 31], "600 K": [0.038, 0.37, 3.6, 31], "900 K": [0.035, 0.35, 3.4, 31]}}, "fermi_level_above_the_conduction_band_bottom_eV": {"300 K": [-0.06, 0.0, 0.12, 0.39], "600 K": [-0.19, -0.06, 0.09, 0.38], "900 K": [-0.34, -0.16, 0.05, 0.35]}, "conductivity_mass_in_electron_masses": {"300 K": [0.64, 0.64, 0.71, 0.94], "600 K": [0.7, 0.7, 0.75, 0.95], "900 K": [0.77, 0.77, 0.81, 0.97]}, "seebeck_mass_in_electron_masses": {"300 K": [0.6, 0.6, 0.63, 1.4], "600 K": [0.65, 0.66, 0.72, 1.5], "900 K": [0.79, 0.8, 0.88, 1.5]}, "highest_power_factor_over_relaxation_time_1e10_W_per_m_K2_s": {"300 K": 5.4, "600 K": 21, "900 K": 44}, "doping_at_that_power_factor_per_cm3": {"300 K": 1e+21, "600 K": 1e+21, "900 K": 1e+21}, "seebeck_coefficient_at_that_power_factor_microvolt_per_K": {"300 K": -42, "600 K": -84, "900 K": -122}, "with_a_coefficient_of_at_least_100_microvolt_per_K": {"highest_power_factor_over_relaxation_time_1e10_W_per_m_K2_s": {"300 K": 3.1, "600 K": 14}, "doping_at_that_power_factor_per_cm3": {"300 K": 4e+19, "600 K": 4e+20}, "seebeck_coefficient_at_that_power_factor_microvolt_per_K": {"300 K": -137, "600 K": -100}}, "gap_of_these_bands_eV": 5.82}, "ground_state": {"method": "r²SCAN", "program": "dft", "energy_above_hull_meV_per_atom": 32, "magnetic_order": "none"}, "notes_on_the_results": {"notes": ["The bands are r²SCAN's, corrected by a fit to HSE06's own levels at 42 k-points. Near the edges the fit misses a point that is left out of it by about 4 meV, on average.", "The bands have a gap of 5.82 eV, against a gap of 4.77 eV in r²SCAN with spin–orbit coupling.", "Within 0.3 eV of their bottom, the conduction bands have minima at Γ (one valley) and at Γ (one valley, 0.26 eV higher).", "The highest power factor is sought among the dopings of 10¹⁷ to 10²¹ per cm³ that give the coefficient the carriers' own sign, and leave the Fermi level within 0.5 eV of the gap. At 300, 600 and 900 K it is still rising at one of those limits. At 300 and 600 K its coefficient is under 100 μV/K in size, so the carriers' own conduction of heat would leave a poor thermoelectric.", "The remaining notes are on the crystal's structure and ground state.", "The crystal lies 32 meV per atom above another structure of this formula, one from the Materials Project in space group Pnma."]}, "run_times": {"this_property": ["r²SCAN+SOC single point with band energies, 2 runs (10 atoms, 4×4×4 k-mesh): 13 s (bands at 44 k-points) and 13 s (bands at 56 k-points) on 16 vCPUs (AMD EPYC).", "r²SCAN+SOC single point with band energies, 3 runs (10 atoms, 4×4×4 k-mesh): from 12 s (bands at 6 k-points) to 21 s (bands at 12 k-points) on 4 vCPUs (AMD EPYC), summing to 46 s.", "Gaussian-process model of a hybrid's correction to the bands, 3 runs: 1 to 2 s each on 4 vCPUs (AMD EPYC), summing to 4 s.", "HSE06+SOC single point with band energies, 2 runs (10 atoms, 3×3×3 k-mesh, light settings): 52 s (bands at 20 k-points) and 68 s (bands at 16 k-points) on 16 vCPUs (AMD EPYC).", "BoltzTraP2, band interpolation and Boltzmann transport (10 atoms, 12 bands, 88 irreducible k-points): 7 s on 4 vCPUs (AMD EPYC).", "BoltzTraP2, band interpolation and search for valleys (10 atoms, 12 bands, 88 irreducible k-points): 4 s on 4 vCPUs (AMD EPYC).", "Together these used 43 vCPU-minutes."]}}